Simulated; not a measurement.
{"formula": "Mg3Au13", "space_group": "P4mm", "property": "Mössbauer parameters", "of": {"nucleus": "197Au"}, "method": {"name": "r²SCAN", "program": "dft", "known_error": "Those of linear gold(I) were 11 to 38% too small, and those of square-planar gold(III) up to 1.9 mm/s off, most of all where the measured one is near zero."}, "notes": ["Spin–orbit coupling is left out, which can move the gradients at and beside Au. In our tests it moved some heavy elements' by next to nothing, and Bi's in Bi₂Se₃ by over half."], "caution": "Some of these results are doubtful; see the notes after them.", "values": {"sites": {"Au1": {"isomer_shift_mm_per_s": null, "quadrupole_splitting_mm_per_s": -1.4, "Vzz_1e21_V_per_m2": -13.2, "asymmetry": 0, "Vzz_axis": "along c"}, "Au2": {"isomer_shift_mm_per_s": null, "quadrupole_splitting_mm_per_s": null}, "Au3": {"isomer_shift_mm_per_s": null, "quadrupole_splitting_mm_per_s": -1.1, "Vzz_1e21_V_per_m2": -10.4, "asymmetry": 0, "Vzz_axis": "along c"}, "Au4": {"isomer_shift_mm_per_s": null, "quadrupole_splitting_mm_per_s": -1.15, "Vzz_1e21_V_per_m2": -10.9, "asymmetry": 0, "Vzz_axis": "along c"}, "Au5": {"isomer_shift_mm_per_s": null, "quadrupole_splitting_mm_per_s": 0.11}, "Au6": {"isomer_shift_mm_per_s": null, "quadrupole_splitting_mm_per_s": -0.96, "Vzz_1e21_V_per_m2": -8.98, "asymmetry": 0.14, "Vzz_axis": "at right angles to c"}, "Au7": {"isomer_shift_mm_per_s": null, "quadrupole_splitting_mm_per_s": 0.36, "Vzz_1e21_V_per_m2": 3.3, "asymmetry": 0.49, "Vzz_axis": "along c"}, "Au8": {"isomer_shift_mm_per_s": null, "quadrupole_splitting_mm_per_s": -0.68, "Vzz_1e21_V_per_m2": -6.3, "asymmetry": 0.37, "Vzz_axis": "at right angles to c"}, "Au9": {"isomer_shift_mm_per_s": null, "quadrupole_splitting_mm_per_s": -0.63, "Vzz_1e21_V_per_m2": -5.75, "asymmetry": 0.41, "Vzz_axis": "at right angles to c"}}}, "structure": {"cell": {"a": 4.093, "c": 16.555}, "sites": [["Mg", "1a", 0, 0, 0], ["Mg", "1a", 0, 0, 0.2537], ["Mg", "1b", 0.5, 0.5, 0.4996], ["Au", "1a", 0, 0, 0.5007], ["Au", "1a", 0, 0, 0.7481], ["Au", "1b", 0.5, 0.5, 0.0029], ["Au", "1b", 0.5, 0.5, 0.2487], ["Au", "1b", 0.5, 0.5, 0.7544], ["Au", "2c", 0.5, 0, 0.1261], ["Au", "2c", 0.5, 0, 0.3755], ["Au", "2c", 0.5, 0, 0.6229], ["Au", "2c", 0.5, 0, 0.8795]], "relaxed_in": "r²SCAN", "starting_structure": "a calculated one from the Materials Project"}, "ground_state": {"method": "r²SCAN", "program": "dft", "energy_above_hull_meV_per_atom": 6, "magnetic_order": "none"}, "notes_on_the_results": {"notes": ["The parameters are for atoms at rest. Velocities are for the γ ray of 77.3 keV. The splitting has the sign of eQVzz, for the ground level's tabulated quadrupole moment Q of +547 mb (Stone, IAEA, INDC(NDS)-0833, 2021). A site's number counts its element's sites in the structure's order.", "At Au1 the isomer shift comes out as +0.99 mm/s.", "At Au2 the isomer shift comes out as −0.67 mm/s.", "At Au2 the calculation gives a quadrupole splitting of +0.08 mm/s, from Vzz = +0.79 along c and η = 0 (a coarser mesh of k-points changes it by 0.12 mm/s), with Vzz in 10²¹ V/m². The mesh changes the quadrupole splitting by more than its size, so it isn't given as a value.", "At Au3 the isomer shift comes out as +0.92 mm/s.", "At Au4 the isomer shift comes out as +1.19 mm/s.", "At Au4, a coarser mesh of k-points changes the quadrupole splitting by 0.06 mm/s.", "At Au5 the isomer shift comes out as −0.56 mm/s.", "At Au5, a coarser mesh of k-points changes the quadrupole splitting by 0.11 mm/s.", "So its gradient, in 10²¹ V/m², isn't given as a value: Vzz = +1.03 along c and η = 0.", "At Au6 the isomer shift comes out as +1.22 mm/s.", "At Au7 the isomer shift comes out as +1.06 mm/s.", "At Au8 the isomer shift comes out as +0.29 mm/s.", "At Au9 the isomer shift comes out as +0.22 mm/s.", "By Löwdin's projections in the DFT code, Au1's d orbitals hold 9.79 electrons, and dxy + dx²−y² − (dxz + dyz)/2 − dz² is +0.02, with z along the axis of Vzz; Au3's d orbitals hold 9.78 electrons, and dxy + dx²−y² − (dxz + dyz)/2 − dz² is +0.02, with z along the axis of Vzz; Au4's d orbitals hold 9.79 electrons, and dxy + dx²−y² − (dxz + dyz)/2 − dz² is +0.02, with z along the axis of Vzz. These counts move charge from anions to cations, so they compare only between sites with like neighbours, and to about 0.03 electron. A positive imbalance makes Vzz more positive, but uneven p orbitals, which aren't counted, often outweigh it.", "The isomer shift is against a source in Pt, from the density at the nucleus by a straight line that is fitted to the measured shifts of 12 sites. It misses those by nearly a fifth of their range, so the shift isn't given as a value."]}, "run_times": {"this_property": ["r²SCAN single point with electric field gradients (16 atoms, 676 k-points): 4.1 min on 4 vCPUs (Intel Xeon).", "r²SCAN single point with electric field gradients on a coarser k-mesh as a check (16 atoms, 324 k-points): 69 s on 4 vCPUs (Intel Xeon).", "r²SCAN single point (16 atoms, 324 k-points): 85 s on 4 vCPUs (AMD EPYC).", "Together these used 27 vCPU-minutes."]}}